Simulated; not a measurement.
{"formula": "K2Pb2Ti2O7", "space_group": "P-3", "property": "band gap", "method": {"name": "HSE06, without phonons or spin–orbit coupling, but for the values that name the coupling", "program": "dft"}, "notes": ["HSE06's band edges were sought on its k-mesh, at points where the ground state's bands lie at or near their edges, and where its own levels pointed to a narrower gap. So a place that symmetry doesn't fix is usually taken from those bands, and is only rough.", "The change that spin–orbit coupling makes to the gap is from HSE06 made self-consistent with it.", "Coordinates of k are in the reciprocal axes of the conventional cell."], "structure": {"cell": {"a": 5.921, "c": 8.058}, "sites": [["K", "2d", "1/3", "2/3", 0.4255], ["Pb", "2d", "1/3", "2/3", 0.8675], ["Ti", "2c", 0, 0, 0.2293], ["O", "1a", 0, 0, 0], ["O", "6g", 0.1094, 0.33, 0.7029]], "relaxed_in": "r²SCAN", "starting_structure": "a calculated one, made by putting other elements into a structure from the Materials Project or the Crystallography Open Database and relaxing it with the learned potential PET-OMat"}, "values": {"band_gap_eV": 4.09, "gap_type": "indirect", "valence_top_at": "Γ", "conduction_bottom_at": "near k = (0.67, −0.33, 0.07)", "least_direct_gap_eV": 4.46, "least_direct_gap_at": "Γ", "band_gap_with_spin_orbit_eV": 4.0, "least_direct_gap_with_spin_orbit_eV": 4.12}, "ground_state": {"method": "r²SCAN", "program": "dft", "energy_above_hull_meV_per_atom": 0, "band_gap_eV": 3.55, "band_gap_with_spin_orbit_eV": 3.44, "magnetic_order": "none"}, "notes_on_the_results": {"on_the_method": {"known_error": "In our tests on 35 oxides of early transition metals to which it gave over 4 eV, HSE06's gap was always wider than the measured one, mostly an edge of absorption, by 1.0 eV on average."}}, "run_times": {"this_property": ["HSE06 single point with band energies (13 atoms, 24 k-points, bands at 2 k-points): 15 s on 16 vCPUs (Intel Xeon).", "HSE06 single point with band energies (13 atoms, 18 k-points, bands at 1 k-point): 11 s on 16 vCPUs (AMD EPYC).", "HSE06+SOC single point with band energies (13 atoms, 18 k-points, bands at 1 k-point): 43 s on 16 vCPUs (AMD EPYC).", "Together these used 18 vCPU-minutes."]}}